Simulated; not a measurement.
{"formula": "FeP3", "space_group": "P-1", "property": "Mössbauer parameters", "of": {"nucleus": "57Fe"}, "method": {"name": "r²SCAN", "program": "dft", "known_error": "In our tests its isomer shifts missed 37 measured ones by 0.07 mm/s on average, and its splittings were typically a quarter off, but far more in FeSi, FeP and FeSe and where d orbitals are nearly degenerate."}, "notes": ["The parameters are for atoms at rest. Velocities are for the γ ray of 14.41 keV. The splitting has the sign of eQVzz, for the excited level's tabulated quadrupole moment Q of +160 mb (Stone, IAEA, INDC(NDS)-0833, 2021). A site's number counts its element's sites in the structure's order.", "The isomer shift is against α-iron, at room temperature, from the density at the nucleus by a straight line that is fitted to the measured shifts of 37 sites.", "Where the asymmetry is near 1, the signs and Vzz's axis say little.", "The remaining notes are on the crystal's structure and ground state.", "r²SCAN puts the magnetic metals Cr, Fe and Co too low in energy beside many of their compounds, so one that has been made can seem unstable, most of all where that element is among its competing phases."], "structure": {"cell": {"a": 5.659, "b": 5.735, "c": 7.854, "alpha": 111.43, "beta": 97.2, "gamma": 106.74}, "sites": [["Fe", "2i", 0.2236, 0.0878, 0.4576], ["Fe", "2i", 0.2737, 0.803, 0.8716], ["P", "2i", 0.1482, 0.3711, 0.1554], ["P", "2i", 0.1708, 0.0615, 0.7262], ["P", "2i", 0.1893, 0.5059, 0.5648], ["P", "2i", 0.3027, 0.4795, 0.9427], ["P", "2i", 0.3312, 0.0897, 0.1783], ["P", "2i", 0.3539, 0.7395, 0.4163]], "relaxed_in": "r²SCAN", "starting_structure": "a guess, made by putting other elements into another crystal's structure, and relaxing or resizing it with learned potentials"}, "values": {"sites": {"Fe1": {"isomer_shift_mm_per_s": 0.1, "quadrupole_splitting_mm_per_s": -0.83, "Vzz_1e21_V_per_m2": -4.84, "asymmetry": 0.46, "Vzz_axis": "towards a neighbouring P"}, "Fe2": {"isomer_shift_mm_per_s": 0.11, "quadrupole_splitting_mm_per_s": 1.03, "Vzz_1e21_V_per_m2": 5.43, "asymmetry": 0.96, "Vzz_axis": "at 78° to its shortest bond (to P)"}}, "mean_isomer_shift_mm_per_s": 0.11}, "ground_state": {"method": "r²SCAN", "program": "dft", "energy_above_hull_meV_per_atom": 28, "magnetic_order": "none"}, "notes_on_the_results": {"notes": ["By Löwdin's projections, Fe1's d orbitals hold 7.08 electrons, and dxy + dx²−y² − (dxz + dyz)/2 − dz² is −0.20, with z along the axis of Vzz; Fe2's d orbitals hold 7.10 electrons, and dxy + dx²−y² − (dxz + dyz)/2 − dz² is +0.13, with z along the axis of Vzz. These counts move charge from anions to cations, so they compare only between sites with like neighbours, and to about 0.03 electron. A positive imbalance makes Vzz more positive, but uneven p orbitals, which aren't counted, often outweigh it.", "The remaining notes are on the crystal's structure and ground state.", "At its size, the gap in r²SCAN is typically 20 to 40% too narrow, by our tests, and can be under half the real one."]}, "run_times": {"this_property": ["r²SCAN single point with electric field gradients (16 atoms, 196 k-points): 11 s on 16 vCPUs (AMD EPYC).", "r²SCAN single point (16 atoms, 196 k-points): 16 s on 16 vCPUs (AMD EPYC).", "Together these used 7.2 vCPU-minutes."]}}